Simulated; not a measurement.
{"series": "Ions by the loss of Br from CHBrX2, in the gas", "what_changes": "the ligand X", "about": "These values are gathered from the members' own records, and the series may have further members that aren't given here. A pair of members is compared in the methods that have both. The methods disagree on it if two put it in opposite orders, each by more than any stated margin, and it's otherwise too close to tell if one is within that margin. Signs are counted likewise. A percentage is null where the mean size is within the margin. Agreement between methods doesn't show that they're right.", "quantities": [{"quantity": "the threshold at 0 K of dissociative attachment, with the electron on what is lost, in eV", "methods_and_checks": ["A threshold is the least energy that an electron has to bring for the parts at rest, with no barrier or resonance calculated, and a negative one means that the step gives out energy. Single points in PySCF, in a triple-zeta basis with diffuse functions (quadruple zeta for CCSD(T)), on ωB97X-D3(BJ) structures, with a shared spin–orbit shift and, unless the value is vertical, zero-point energy. A member may never have been made. Each ion has the lowest form that any start reached. Other isomers weren't searched for, and may lie lower. Thresholds of attachment aren't checked against measurements."], "members": [{"member": "e⁻ + CHF2Br → CHF2 + Br⁻ (X = F)", "ωB97M-V": -0.31, "PBE0-D3(BJ)": -0.35, "r²SCAN-D4": -0.44, "B2GP-PLYP-D3(BJ)": -0.4, "CCSD(T)": -0.33}, {"member": "e⁻ + CHCl2Br → CHCl2 + Br⁻ (X = Cl)", "ωB97M-V": -0.79, "PBE0-D3(BJ)": -0.84, "r²SCAN-D4": -0.98, "B2GP-PLYP-D3(BJ)": -0.8, "CCSD(T)": -0.77}, {"member": "e⁻ + CHBrI2 → CHI2 + Br⁻ (X = I)", "ωB97M-V": -0.78, "PBE0-D3(BJ)": -0.83, "r²SCAN-D4": -0.99, "B2GP-PLYP-D3(BJ)": -0.75, "CCSD(T)": -0.81}], "agreement": {"margin": 0.05, "all methods": {"on_each_member's_sign": {"agree": 3, "disagree": 0}, "on_each_pair's_order": {"agree": 2, "disagree": 0, "too_close_to_tell": 1}}, "PBE0-D3(BJ) against ωB97M-V": {"on_each_member's_sign": {"agree": 3, "disagree": 0}, "on_each_pair's_order": {"agree": 2, "disagree": 0, "too_close_to_tell": 1}, "mean_difference": -0.0467, "mean_absolute_difference_as_percent_of_the_mean_size": 7.4, "mean_absolute_difference_in_changes_between_members_as_percent_of_their_mean_size": 2.1}, "r²SCAN-D4 against ωB97M-V": {"on_each_member's_sign": {"agree": 3, "disagree": 0}, "on_each_pair's_order": {"agree": 2, "disagree": 0, "too_close_to_tell": 1}, "mean_difference": -0.177, "mean_absolute_difference_as_percent_of_the_mean_size": 28.2, "mean_absolute_difference_in_changes_between_members_as_percent_of_their_mean_size": 16.7}, "B2GP-PLYP-D3(BJ) against ωB97M-V": {"on_each_member's_sign": {"agree": 3, "disagree": 0}, "on_each_pair's_order": {"agree": 2, "disagree": 0, "too_close_to_tell": 1}, "mean_difference": -0.0233, "mean_absolute_difference_as_percent_of_the_mean_size": 6.9, "mean_absolute_difference_in_changes_between_members_as_percent_of_their_mean_size": 25.0}, "CCSD(T) against ωB97M-V": {"on_each_member's_sign": {"agree": 3, "disagree": 0}, "on_each_pair's_order": {"agree": 2, "disagree": 0, "too_close_to_tell": 1}, "mean_difference": -0.01, "mean_absolute_difference_as_percent_of_the_mean_size": 3.7, "mean_absolute_difference_in_changes_between_members_as_percent_of_their_mean_size": 10.4}}}, {"quantity": "the threshold at 0 K of dissociative ionisation, in eV", "methods_and_checks": ["A threshold is the least energy that an electron has to bring for the parts at rest, with no barrier or resonance calculated, and a negative one means that the step gives out energy. Single points in PySCF, in a triple-zeta basis with diffuse functions (quadruple zeta for CCSD(T)), on ωB97X-D3(BJ) structures, with a shared spin–orbit shift and, unless the value is vertical, zero-point energy. A member may never have been made. Each ion has the lowest form that any start reached. Other isomers weren't searched for, and may lie lower. The check that follows covers only the members that are marked as within it. On 16 measured thresholds of dissociative ionisation (of halomethanes, three hydrides and three carbonyls), ωB97M-V is off by a mean of 0.25 eV (2.1%), which passes the limit of 3% that was set beforehand, as do its trends."], "members": [{"member": "e⁻ + CHF2Br → CHF2⁺ + Br + 2 e⁻ (X = F)", "note": "It's within the check.", "ωB97M-V": 11.51, "PBE0-D3(BJ)": 11.69, "r²SCAN-D4": 11.71, "B2GP-PLYP-D3(BJ)": 11.55, "CCSD(T)": 11.6}, {"member": "e⁻ + CHBrI2 → CHI2⁺ + Br + 2 e⁻ (X = I)", "note": "It's within the check.", "ωB97M-V": 10.26, "PBE0-D3(BJ)": 10.25, "r²SCAN-D4": 10.14, "B2GP-PLYP-D3(BJ)": 10.16, "CCSD(T)": 10.19}], "agreement": {"margin": 0.05, "all methods": {"on_each_member's_sign": {"agree": 2, "disagree": 0}, "on_each_pair's_order": {"agree": 1, "disagree": 0}}, "PBE0-D3(BJ) against ωB97M-V": {"on_each_member's_sign": {"agree": 2, "disagree": 0}, "on_each_pair's_order": {"agree": 1, "disagree": 0}, "mean_difference": 0.085, "mean_absolute_difference_as_percent_of_the_mean_size": 0.9, "mean_absolute_difference_in_changes_between_members_as_percent_of_their_mean_size": 15.2}, "r²SCAN-D4 against ωB97M-V": {"on_each_member's_sign": {"agree": 2, "disagree": 0}, "on_each_pair's_order": {"agree": 1, "disagree": 0}, "mean_difference": 0.04, "mean_absolute_difference_as_percent_of_the_mean_size": 1.5, "mean_absolute_difference_in_changes_between_members_as_percent_of_their_mean_size": 25.6}, "B2GP-PLYP-D3(BJ) against ωB97M-V": {"on_each_member's_sign": {"agree": 2, "disagree": 0}, "on_each_pair's_order": {"agree": 1, "disagree": 0}, "mean_difference": -0.03, "mean_absolute_difference_as_percent_of_the_mean_size": 0.6, "mean_absolute_difference_in_changes_between_members_as_percent_of_their_mean_size": 11.2}, "CCSD(T) against ωB97M-V": {"on_each_member's_sign": {"agree": 2, "disagree": 0}, "on_each_pair's_order": {"agree": 1, "disagree": 0}, "mean_difference": 0.01, "mean_absolute_difference_as_percent_of_the_mean_size": 0.7, "mean_absolute_difference_in_changes_between_members_as_percent_of_their_mean_size": 12.8}}}, {"quantity": "the threshold at 0 K of dissociative attachment, with the electron on what remains, in eV", "methods_and_checks": ["A threshold is the least energy that an electron has to bring for the parts at rest, with no barrier or resonance calculated, and a negative one means that the step gives out energy. Single points in PySCF, in a triple-zeta basis with diffuse functions (quadruple zeta for CCSD(T)), on ωB97X-D3(BJ) structures, with a shared spin–orbit shift and, unless the value is vertical, zero-point energy. A member may never have been made. Each ion has the lowest form that any start reached. Other isomers weren't searched for, and may lie lower. Thresholds of attachment aren't checked against measurements."], "members": [{"member": "e⁻ + CHF2Br → CHF2⁻ + Br (X = F)", "ωB97M-V": 2.17, "PBE0-D3(BJ)": 2.43, "r²SCAN-D4": 2.42, "B2GP-PLYP-D3(BJ)": 2.24, "CCSD(T)": 2.22}, {"member": "e⁻ + CHBrI2 → CHI2⁻ + Br (X = I)", "ωB97M-V": 0.55, "PBE0-D3(BJ)": 0.66, "r²SCAN-D4": 0.54, "B2GP-PLYP-D3(BJ)": 0.65, "CCSD(T)": 0.52}], "agreement": {"margin": 0.05, "all methods": {"on_each_member's_sign": {"agree": 2, "disagree": 0}, "on_each_pair's_order": {"agree": 1, "disagree": 0}}, "PBE0-D3(BJ) against ωB97M-V": {"on_each_member's_sign": {"agree": 2, "disagree": 0}, "on_each_pair's_order": {"agree": 1, "disagree": 0}, "mean_difference": 0.185, "mean_absolute_difference_as_percent_of_the_mean_size": 13.6, "mean_absolute_difference_in_changes_between_members_as_percent_of_their_mean_size": 9.3}, "r²SCAN-D4 against ωB97M-V": {"on_each_member's_sign": {"agree": 2, "disagree": 0}, "on_each_pair's_order": {"agree": 1, "disagree": 0}, "mean_difference": 0.12, "mean_absolute_difference_as_percent_of_the_mean_size": 9.6, "mean_absolute_difference_in_changes_between_members_as_percent_of_their_mean_size": 16.0}, "B2GP-PLYP-D3(BJ) against ωB97M-V": {"on_each_member's_sign": {"agree": 2, "disagree": 0}, "on_each_pair's_order": {"agree": 1, "disagree": 0}, "mean_difference": 0.085, "mean_absolute_difference_as_percent_of_the_mean_size": 6.3, "mean_absolute_difference_in_changes_between_members_as_percent_of_their_mean_size": 1.9}, "CCSD(T) against ωB97M-V": {"on_each_member's_sign": {"agree": 2, "disagree": 0}, "on_each_pair's_order": {"agree": 1, "disagree": 0}, "mean_difference": 0.01, "mean_absolute_difference_as_percent_of_the_mean_size": 2.9, "mean_absolute_difference_in_changes_between_members_as_percent_of_their_mean_size": 4.9}}}]}